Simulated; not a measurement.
{"formula": "YRhO3", "space_group": "C2/c", "property": "relaxed structure and formation energy", "method": {"name": "r²SCAN", "program": "dft", "known_error": "On oxides and halides in our tests, it missed measured formation enthalpies by 0.07 eV per atom and volumes by 1% on average. Its competing phases and elements may have used any of our builds. Put on one zero, their energies agreed within 0.13 meV per atom in nine of ten, but about one magnetic run in fifty ended in another state."}, "notes": ["A learned potential took the relaxation's first steps, and DFT finished it. No distortion of lower symmetry was looked for, except any that an order of spins or orbitals brings, so the crystal may be unstable against one.", "The hull is built from a list of measured and predicted phases of these elements, in the same method. Most of those were relaxed by a learned potential and then loosely by DFT, which in a few left the potential's cell as it was.", "In our tests the cohesive energies of 22 transition metals missed by 0.4 eV per atom on average, and a compound carries its elements' errors in proportion.", "A label such as Rh1 counts that element's sites, in the structure's order.", "The formation energy is relative to hcp Y (ferromagnetic in r²SCAN, unlike the real metal; the moments lower that metal by about 40 meV per Y atom), fcc Rh and O₂ molecules.", "In our tests on compounds of Rh, Ir, Pd, Pt or Au with oxygen or a halogen, the gap in r²SCAN was typically 30 to 50% narrower than HSE06's, which may itself be too wide."], "structure": {"cell": {"a": 9.795, "b": 5.483, "c": 9.269, "beta": 110.15}, "sites": [["Y", "8f", 0.1426, 0.186, 0.6345], ["Rh", "4c", 0.25, 0.25, 0], ["Rh", "4e", 0, 0.272, 0.25], ["O", "8f", 0.0662, 0.2282, 0.0613], ["O", "8f", 0.1489, 0.4622, 0.8179], ["O", "8f", 0.176, 0.0478, 0.3625]], "relaxed_in": "r²SCAN", "before_relaxation": {"source": "a calculated one from the Alexandria database", "space_group": "C2/c", "cell": {"a": 9.956, "b": 5.581, "c": 9.322, "beta": 110.46}, "sites": [["Y", "8f", 0.1443, 0.1805, 0.6351], ["Rh", "4c", 0.25, 0.25, 0], ["Rh", "4e", 0, 0.2737, 0.25], ["O", "8f", 0.0656, 0.2246, 0.0598], ["O", "8f", 0.1481, 0.46, 0.8153], ["O", "8f", 0.1778, 0.0512, 0.3636]]}}, "values": {"formation_energy_eV_per_atom": -2.357, "energy_above_hull_meV_per_atom": 86, "cohesive_energy_eV_per_atom": 5.97, "band_gap_eV": 1.18, "gap_is_direct": false, "least_direct_gap_eV": 1.23, "density_g_per_cm3": 6.82, "volume_Å3_per_atom": 11.68, "magnetic_order": "none", "dimensions_of_bonding": 3, "is_polar": false, "nearest_neighbours_Å": {"Rh–O": 2.0, "Y–O": 2.23}, "neighbours": {"Y": "7 O (6 at 2.23 to 2.41 and 1 at 2.76 Å) [2 more O at 3.28 to 3.31 Å]", "Rh1": "6 O (2 at 2.01, 2 at 2.04 and 2 at 2.07 Å) [RhO₆ octahedron]", "Rh2": "6 O (2 at 2.00 and 4 at 2.08 Å) [RhO₆ octahedron, angles 83 to 108°]", "O1": "2 Rh at 2.07 and 2.08 Å and 2 Y at 2.23 and 2.41 Å", "O2": "2 Rh at 2.00 and 2.01 Å (141° apart) and 2 Y at 2.26 and 2.29 Å", "O3": "2 Rh at 2.04 and 2.08 Å (147° apart) and 3 Y (1 at 2.29, 1 at 2.40 and 1 at 2.76 Å)"}, "shortest_distances_of_other_pairs_Å": {"Y–Rh": 3.05, "Y–Y": 3.66, "Rh–Rh": 3.78}, "lowest_mixture_of_other_formulas": [{"formula": "Y2Rh2O7", "space_group": "Fd-3m", "share_of_atoms": 0.825, "formation_energy_eV_per_atom": -2.32, "structure_is_by_analogy": true}, {"formula": "Y2O3", "space_group": "Ia-3", "share_of_atoms": 0.125, "formation_energy_eV_per_atom": -3.871, "structure_is_from": "the Materials Project"}, {"formula": "Rh", "share_of_atoms": 0.05}], "energy_above_that_mixture_meV_per_atom": 41}, "notes_on_the_results": {"notes": ["Through its 7 O, Y shares a face with 1 Rh, edges with 4 Y and 4 Rh, and corners with 2 Y and 3 Rh. Through its 6 O, Rh1 shares faces with 2 Y, edges with 2 Y, and corners with 4 Y and 6 Rh (Rh–O–Rh 141 to 147°). Through its 6 O, Rh2 shares edges with 6 Y, and corners with 2 Y and 6 Rh (Rh–O–Rh 141 to 147°).", "The crystal lies 86 meV per atom above another structure of this formula, one from the Materials Project in space group Pnma. That structure has a formation energy of −2.443 eV per atom and 11.4 Å³ per atom, and is listed with 20 atoms in its primitive cell. On its own mesh of k-points, that structure's gap is 1.2 eV in r²SCAN.", "No moments survive from a start with parallel spins.", "The band gap is indirect, from a point near k = (0.58, 0, −0.58) to a point near k = (0.29, 0.36, 0.28). The least direct gap lies at Γ. Here k is in the reciprocal axes of the conventional cell."]}, "run_times": {"relaxation_and_ground_state": ["The learned potential PET-MAD, first guess at the structure, which DFT may not use (20 atoms): 23 s on 4 vCPUs (AMD EPYC).", "r²SCAN single point (20 atoms, 50 k-points, spin-polarised): 34 s on 4 vCPUs (Intel Xeon).", "r²SCAN single point (20 atoms, 192 k-points): 5 s on 16 vCPUs (AMD EPYC).", "r²SCAN relaxation (20 atoms, 50 k-points, 5 steps): 11 s on 16 vCPUs (Intel Xeon).", "r²SCAN single point with band energies, 2 runs (20 atoms, 48 k-points): 8 s (bands at 54 k-points) and 10 s (bands at 98 k-points) on 16 vCPUs (Intel Xeon).", "r²SCAN single point with band energies (20 atoms, 48 k-points, bands at 15 k-points): 17 s on 4 vCPUs (Intel Xeon).", "Together these used 14 vCPU-minutes."]}}